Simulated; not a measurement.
{"formula": "NaScB14", "space_group": "Imma", "property": "relaxed structure and formation energy", "method": {"name": "r²SCAN", "program": "dft", "known_error": "On alloys and other crystals with few anions or none in our tests, it missed measured formation enthalpies by 0.05 eV per atom and volumes by 1.5% on average. Its competing phases and elements may have used any of our builds. Put on one zero, their energies agreed within 0.13 meV per atom in nine of ten, but about one magnetic run in fifty ended in another state."}, "notes": ["A learned potential took the relaxation's first steps, and DFT finished it. No distortion of lower symmetry was looked for, except any that an order of spins or orbitals brings, so the crystal may be unstable against one.", "The hull is built from a list of measured and predicted phases of these elements, in the same method. Most of those were relaxed by a learned potential and then loosely by DFT, which in a few left the potential's cell as it was.", "In our tests the cohesive energies of 22 transition metals missed by 0.4 eV per atom on average, and a compound carries its elements' errors in proportion.", "A label such as B1 counts that element's sites, in the structure's order.", "Our list of phases has no other structure of this formula, so none was compared.", "In an intermetallic compound, boride, carbide or silicide of a transition metal, the gap in r²SCAN can be too wide as well as too narrow."], "caution": "Some of these results are doubtful; see the notes after them.", "structure": {"cell": {"a": 6, "b": 10.678, "c": 8.191}, "sites": [["Na", "4e", 0, 0.25, 0.6518], ["Sc", "4c", 0.25, 0.25, 0.25], ["B", "8h", 0, 0.0803, 0.1709], ["B", "8h", 0, 0.1343, 0.3851], ["B", "8h", 0, 0.1655, 0.9739], ["B", "16j", 0.1566, 0.0616, 0.8361], ["B", "16j", 0.2448, 0.0762, 0.0436]], "relaxed_in": "r²SCAN", "before_relaxation": {"source": "a guess, made by putting other elements into another crystal's structure, and relaxing or resizing it with learned potentials", "space_group": "Imma", "cell": {"a": 6.015, "b": 10.649, "c": 8.2}, "sites": [["Na", "4e", 0, 0.25, 0.6556], ["Sc", "4c", 0.25, 0.25, 0.25], ["B", "8h", 0, 0.0795, 0.1715], ["B", "8h", 0, 0.1359, 0.3874], ["B", "8h", 0, 0.1658, 0.9775], ["B", "16j", 0.1563, 0.0624, 0.8363], ["B", "16j", 0.2453, 0.0764, 0.0434]]}}, "values": {"formation_energy_eV_per_atom": -0.269, "energy_above_hull_meV_per_atom": 0, "cohesive_energy_eV_per_atom": 6.0, "band_gap_eV": 0.64, "gap_is_direct": false, "least_direct_gap_eV": 0.86, "density_g_per_cm3": 2.78, "volume_Å3_per_atom": 8.2, "magnetic_order": "none", "dimensions_of_bonding": 3, "is_polar": false, "nearest_neighbours_Å": {"B–B": 1.75, "Sc–B": 2.24, "Na–B": 2.51}, "neighbours": {"Na": "16 B at 2.51 to 2.89 Å [4 more B at 3.30 Å]", "Sc": "12 B (4 at 2.24, 4 at 2.44 and 4 at 2.51 Å) and 2 Sc at 3.00 Å [4 more B at 2.86 Å]", "B1": "6 B (2 at 1.78, 2 at 1.80 and 2 at 1.85 Å) and 2 Sc at 2.44 Å", "B2": "3 B (2 at 1.75 and 1 at 1.85 Å), 2 Sc at 2.24 Å and 1 Na at 2.51 Å", "B3": "6 B (1 at 1.81, 4 at 1.84 and 1 at 1.85 Å) and 1 Na at 2.79 Å", "B4": "6 B at 1.78 to 1.88 Å and 2 Na at 2.68 and 2.88 Å", "B5": "6 B at 1.75 to 1.85 Å, 1 Sc at 2.51 Å and 1 Na at 2.89 Å"}, "shortest_distances_of_other_pairs_Å": {"Na–Na": 3.4, "Na–Sc": 3.62}, "lowest_mixture_of_other_formulas": [{"formula": "NaB15", "space_group": "I2_12_12_1", "share_of_atoms": 0.64, "formation_energy_eV_per_atom": -0.078, "structure_is_from": "OQMD"}, {"formula": "ScB2", "space_group": "P6/mmm", "share_of_atoms": 0.188, "formation_energy_eV_per_atom": -0.903, "structure_is_from": "the Materials Project"}, {"formula": "Na3B20", "space_group": "Cmmm", "share_of_atoms": 0.172, "formation_energy_eV_per_atom": -0.097, "structure_is_from": "the Materials Project"}], "energy_above_that_mixture_meV_per_atom": -33}, "notes_on_the_results": {"notes": ["With a gap as narrow as this crystal's, r²SCAN can put the wrong valley lowest, as it does in Ge.", "The formation energy is relative to bcc Na, hcp Sc (ferromagnetic in r²SCAN, unlike the real metal; the moments lower that metal by about 40 meV per Sc atom) and α-rhombohedral B.", "The relaxed crystal is itself among the listed phases, one built by analogy with a form of NaBeB₁₄.", "No moments survive from a start with parallel spins.", "The band gap is indirect, from the zone-boundary point k = (0, 0.5, 0.5) to Γ. The least direct gap lies at Γ. Here k is in the reciprocal axes of the conventional cell."]}, "run_times": {"relaxation_and_ground_state": ["The learned potential PET-MAD, first guess at the structure, which DFT may not use (32 atoms): 20 s on 4 vCPUs (AMD EPYC).", "r²SCAN single point (32 atoms, 45 k-points, spin-polarised): 27 s on 4 vCPUs (Intel Xeon).", "r²SCAN single point, 2 runs (32 atoms): 6 s (192 k-points) and 8 s (160 k-points) on 16 vCPUs.", "r²SCAN relaxation (32 atoms, 75 k-points, 7 steps): 13 s on 16 vCPUs (Intel Xeon).", "r²SCAN single point with band energies, 2 runs (32 atoms, 96 k-points): 6 s (bands at 9 k-points) and 20 s (bands at 102 k-points) on 16 vCPUs (Intel Xeon).", "Together these used 17 vCPU-minutes."]}}